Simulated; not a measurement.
{"formula": "K6H2ClF3", "space_group": "C2/m", "property": "band gap", "method": {"name": "HSE06, without phonons or spin–orbit coupling, but for the values that name the coupling", "program": "dft"}, "notes": ["HSE06's band edges were sought on its k-mesh, at points where the ground state's bands lie at or near their edges, and where its own levels pointed to a narrower gap. So a place that symmetry doesn't fix is usually taken from those bands, and is only rough.", "Coordinates of k are in the reciprocal axes of the conventional cell."], "values": {"band_gap_eV": 4.84, "gap_type": "indirect", "valence_top_at": "near k = (0.25, 0.42, 0.4)", "conduction_bottom_at": "zone-boundary point k = (1, 0, −0.5)", "least_direct_gap_eV": 5.05, "least_direct_gap_at": "zone-boundary point k = (1, 0, −0.5)", "band_gap_with_spin_orbit_eV": 4.84}, "structure": {"cell": {"a": 17.314, "b": 3.959, "c": 7.952, "beta": 103.48}, "sites": [["K", "4i", 0.1646, 0, 0.5896], ["K", "4i", 0.1768, 0, 0.0806], ["K", "4i", 0.4955, 0, 0.2786], ["H", "4i", 0.3316, 0, 0.6622], ["Cl", "2a", 0, 0, 0], ["F", "2c", 0, 0, 0.5], ["F", "4i", 0.3331, 0, 0.1712]], "relaxed_in": "r²SCAN", "starting_structure": "a calculated one from the Alexandria database"}, "ground_state": {"method": "r²SCAN", "program": "dft", "energy_above_hull_meV_per_atom": 29, "band_gap_eV": 4.17, "magnetic_order": "none"}, "notes_on_the_results": {"notes": ["Spin–orbit coupling doesn't change the gap in r²SCAN on this structure, and so is taken not to change HSE06's."], "on_the_method": {"known_error": "In our tests on ten ionic halides to which it gave 4 to 6 eV, HSE06 was 1.1 to 2.6 eV narrower than the measured band gap."}}, "run_times": {"this_property": ["HSE06 single point with band energies (12 atoms, 30 k-points, bands at 6 k-points): 22 s on 16 vCPUs (Intel Xeon).", "r²SCAN+SOC single point with band energies (12 atoms, 36 k-points, with a search for the band edges over many further k-points): 10 s on 16 vCPUs (Intel Xeon).", "Together these used 8.5 vCPU-minutes.", "Of these, the runs added for a study of the band edges with spin–orbit coupling (methods run: r²SCAN+SOC) used 2.7 vCPU-minutes.", "A calculation may also rest on runs that weren't added for it."]}}